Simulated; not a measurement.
{"formula": "KLaSiS4", "space_group": "P2_1", "property": "dielectric response", "method": {"name": "r²SCAN perturbation theory for the field, and r²SCAN+rVV10 finite displacements for the vibrations, at 0 K", "program": "dft", "known_error": "In our tests against measurements, in r²SCAN, electronic permittivities of main-group and closed-shell compounds were typically 4% too high (65 crystals), and static ones under 20 were 4% off (85, mostly measured at room temperature)."}, "notes": ["The indices and the reflectance, at normal incidence, hold well below the gap and above the vibrations, and the polarisability is by Clausius and Mossotti's relation. A single permittivity is a mean over directions, and the single index and the reflectance follow from the mean electronic permittivity. The principal indices are listed lowest first, and the birefringence is their spread.", "Tensors have x along a and y in the plane of a and b, and a Born tensor is that of the atom at its site's listed position, with a row for each direction of the field. An element's sites are numbered in the structure's order.", "The listed frequencies are harmonic, at Γ and transverse, with each degenerate set given once. Stability away from Γ wasn't calculated.", "The static permittivity is for a cell that keeps its shape, so it leaves out any part from a piezoelectric strain.", "The remaining notes are on the crystal's structure and ground state.", "The gap in r²SCAN+rVV10 is typically 20 to 30% too narrow, by our tests."], "values": {"static_permittivity": 11.4, "electronic_permittivity": 4.39, "ionic_permittivity": 6.96, "refractive_index": 2.1, "principal_refractive_indices": [1.94, 2.148, 2.19], "birefringence": 0.25, "reflectance_below_the_gap": 0.125, "electronic_polarisability_Å3_per_formula_unit": 22.5, "static_permittivity_tensor": [[10.7, 0, 0.09], [0, 16.9, 0], [0.09, 0, 6.52]], "electronic_permittivity_tensor": [[4.79, 0, -0.05], [0, 4.61, 0], [-0.05, 0, 3.77]], "born_charges_e": [{"site": "K", "mean": 1.34, "tensor": [[1.15, -0.01, -0.02], [0, 1.18, 0.01], [-0.08, -0.01, 1.69]]}, {"site": "La", "mean": 3.57, "tensor": [[4.54, -0.03, -0.06], [0.04, 3.79, 0], [0.16, 0.1, 2.38]]}, {"site": "Si", "mean": 2.3, "tensor": [[2.96, 0.06, -0.02], [0.04, 2.37, 0.21], [-0.4, 0.02, 1.58]]}, {"site": "S1", "mean": -1.76, "tensor": [[-2.47, 0.04, 0.11], [0.05, -1.05, 0.01], [0.32, 0.04, -1.76]]}, {"site": "S2", "mean": -1.87, "tensor": [[-2.28, 0.19, -0.19], [0.19, -1.87, -0.19], [-0.17, -0.11, -1.46]]}, {"site": "S3", "mean": -1.81, "tensor": [[-1.95, -0.06, 0.14], [-0.06, -2.27, 0.23], [0.11, 0.14, -1.2]]}, {"site": "S4", "mean": -1.77, "tensor": [[-1.93, -0.02, 0.04], [-0.02, -2.15, 0.2], [0.06, 0.08, -1.24]]}], "infrared_active_frequencies_cm-1": [58, 74, 76, 80, 81, 87, 89, 93, 113, 116, 121, 130, 134, 143, 152, 157, 159, 160, 163, 180, 181, 196, 212, 224, 231, 239, 254, 269, 270, 289, 294, 404, 405, 514, 515, 518, 527, 564, 564], "permittivity_that_each_adds": [2.81, 0.02, 0.02, 0.32, 0.11, 0.06, 0.1, 0.01, 0.0, 0.0, 0.0, 0.06, 0.42, 0.0, 0.59, 0.35, 0.19, 0.67, 0.23, 0.06, 0.03, 0.04, 0.01, 0.12, 0.0, 0.05, 0.08, 0.12, 0.0, 0.0, 0.09, 0.0, 0.01, 0.12, 0.01, 0.02, 0.06, 0.0, 0.15], "other_optical_frequencies_cm-1": [], "highest_polar_longitudinal_frequency_cm-1": 594}, "structure": {"cell": {"a": 6.567, "b": 6.609, "c": 8.597, "beta": 107.56}, "sites": [["K", "2a", 0.2222, 0, 0.4324], ["La", "2a", 0.2679, 0.0113, 0.9477], ["Si", "2a", 0.2886, 0.4918, 0.1903], ["S", "2a", 0.0935, 0.4913, 0.3436], ["S", "2a", 0.108, 0.4686, 0.9383], ["S", "2a", 0.4869, 0.7519, 0.2264], ["S", "2a", 0.4892, 0.7495, 0.7643]], "relaxed_in": "r²SCAN+rVV10", "starting_structure": "a calculated one from the Materials Project"}, "ground_state": {"method": "r²SCAN+rVV10", "program": "dft", "energy_above_hull_meV_per_atom": 0, "magnetic_order": "none"}, "notes_on_the_results": {"notes": ["Of the 6.96 that the ions add to the mean permittivity, 2.81 comes from the vibration at 58 cm⁻¹ (kinetic energy 63% S and 32% La), 0.67 from that at 160 cm⁻¹ (45% La, 37% S and 17% Si) and 0.59 from that at 152 cm⁻¹ (59% S, 28% La and 12% Si). The polar vibrations' mean frequency, weighted by what each adds and taken over inverse squares, is 81 cm⁻¹.", "The lowest optical vibration's kinetic energy is 63% S and 32% La, and the highest one's 67% Si and 33% S."]}, "run_times": {"this_property": ["r²SCAN+rVV10 finite-difference Γ-point phonons with their ground state (14 atoms, 24 k-points): 2.1 min on 16 vCPUs (Intel Xeon).", "r²SCAN DFPT permittivity and Born charges with their ground state (14 atoms, 24 k-points, further k-points of its own for the field's response): 30 s on 16 vCPUs (AMD EPYC).", "Together these used 42 vCPU-minutes."]}}